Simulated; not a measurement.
{"series": "The ions of MoFₙCl3, in the gas", "what_changes": "the number of F ligands, n", "about": "These values are gathered from the members' own records, and the series may have further members that aren't given here. A pair of members is compared in the methods that have both. The methods disagree on it if two put it in opposite orders, each by more than any stated margin, and it's otherwise too close to tell if one is within that margin. Signs are counted likewise. A percentage is null where the mean size is within the margin. Agreement between methods doesn't show that they're right.", "quantities": [{"quantity": "the vertical ionisation energy, in eV", "methods_and_checks": ["Single points in PySCF, in a triple-zeta basis with diffuse functions (quadruple zeta for CCSD(T)), on ωB97X-D3(BJ) structures, with a shared spin–orbit shift and, unless the value is vertical, zero-point energy. A member may never have been made. The check that follows covers only the members that are marked as within it. On 24 measured vertical ionisation energies of transition metals' compounds (d⁰ and d¹⁰ halides and oxides, metallocenes and two carbonyls), ωB97M-V is off by a mean of 0.22 eV (2.3%), which passes the limit of 5% that was set beforehand, as do its trends."], "members": [{"member": "MoCl3", "ωB97M-V": 9.31, "PBE0-D3(BJ)": 9.18, "r²SCAN-D4": 8.9, "B2GP-PLYP-D3(BJ)": 9.03, "CCSD(T)": 9.13}, {"member": "MoFCl3", "ωB97M-V": 9.34, "PBE0-D3(BJ)": 9.18, "r²SCAN-D4": 8.87, "B2GP-PLYP-D3(BJ)": 8.93, "CCSD(T)": 9.09}, {"member": "MoF2Cl3", "note": "ωB97M-V is 0.41 eV from CCSD(T) for this value, so the main value is unsure. CCSD(T) is unsure, since its triples move it by 0.76 eV for this value.", "ωB97M-V": 10.07, "PBE0-D3(BJ)": 9.76, "r²SCAN-D4": 9.33, "B2GP-PLYP-D3(BJ)": 9.38, "CCSD(T)": 9.66}, {"member": "MoF3Cl3", "note": "In the reference determinant of B2GP-PLYP-D3(BJ), MoF3Cl3⁺ at the neutral's structure is a mixture of spins (⟨S²⟩ is 1.02, against 0.75 for a pure doublet), which makes B2GP-PLYP-D3(BJ) less sure.", "ωB97M-V": 11.74, "PBE0-D3(BJ)": 11.47, "r²SCAN-D4": 11.26, "B2GP-PLYP-D3(BJ)": 11.82, "CCSD(T)": 11.65}], "agreement": {"margin": 0.05, "all methods": {"on_each_member's_sign": {"agree": 4, "disagree": 0}, "on_each_pair's_order": {"agree": 5, "disagree": 0, "too_close_to_tell": 1}}, "PBE0-D3(BJ) against ωB97M-V": {"on_each_member's_sign": {"agree": 4, "disagree": 0}, "on_each_pair's_order": {"agree": 5, "disagree": 0, "too_close_to_tell": 1}, "mean_difference": -0.218, "mean_absolute_difference_as_percent_of_the_mean_size": 2.2, "mean_absolute_difference_in_changes_between_members_as_percent_of_their_mean_size": 8.1}, "r²SCAN-D4 against ωB97M-V": {"on_each_member's_sign": {"agree": 4, "disagree": 0}, "on_each_pair's_order": {"agree": 5, "disagree": 0, "too_close_to_tell": 1}, "mean_difference": -0.525, "mean_absolute_difference_as_percent_of_the_mean_size": 5.2, "mean_absolute_difference_in_changes_between_members_as_percent_of_their_mean_size": 12.5}, "B2GP-PLYP-D3(BJ) against ωB97M-V": {"on_each_member's_sign": {"agree": 4, "disagree": 0}, "on_each_pair's_order": {"agree": 5, "disagree": 0, "too_close_to_tell": 1}, "mean_difference": -0.325, "mean_absolute_difference_as_percent_of_the_mean_size": 3.6, "mean_absolute_difference_in_changes_between_members_as_percent_of_their_mean_size": 30.4}, "CCSD(T) against ωB97M-V": {"on_each_member's_sign": {"agree": 4, "disagree": 0}, "on_each_pair's_order": {"agree": 5, "disagree": 0, "too_close_to_tell": 1}, "mean_difference": -0.232, "mean_absolute_difference_as_percent_of_the_mean_size": 2.3, "mean_absolute_difference_in_changes_between_members_as_percent_of_their_mean_size": 12.8}}}, {"quantity": "the adiabatic ionisation energy, in eV", "methods_and_checks": ["Single points in PySCF, in a triple-zeta basis with diffuse functions (quadruple zeta for CCSD(T)), on ωB97X-D3(BJ) structures, with a shared spin–orbit shift and, unless the value is vertical, zero-point energy. A member may never have been made. Each ion has the lowest form that any start reached. Other isomers weren't searched for, and may lie lower. The check that follows covers only the members that are marked as within it. On 23 measured adiabatic ionisation energies of transition metals' compounds (small oxides, carbonyls, Cp compounds and three monofluorides), ωB97M-V is off by a mean of 0.22 eV (2.9%), which passes the limit of 5% that was set beforehand, as do its trends."], "members": [{"member": "MoCl3", "ωB97M-V": 9.11, "PBE0-D3(BJ)": 8.98, "r²SCAN-D4": 8.77, "B2GP-PLYP-D3(BJ)": 8.86, "CCSD(T)": 8.98}, {"member": "MoFCl3", "ωB97M-V": 9.11, "PBE0-D3(BJ)": 8.95, "r²SCAN-D4": 8.74, "B2GP-PLYP-D3(BJ)": 8.8, "CCSD(T)": 8.95}, {"member": "MoF2Cl3", "ωB97M-V": 9.57, "PBE0-D3(BJ)": 9.35, "r²SCAN-D4": 9.04, "B2GP-PLYP-D3(BJ)": 9.12, "CCSD(T)": 9.34}, {"member": "MoF3Cl3", "ωB97M-V": 10.64, "PBE0-D3(BJ)": 10.58, "r²SCAN-D4": 10.59, "B2GP-PLYP-D3(BJ)": 10.72, "CCSD(T)": 10.72}], "agreement": {"margin": 0.05, "all methods": {"on_each_member's_sign": {"agree": 4, "disagree": 0}, "on_each_pair's_order": {"agree": 5, "disagree": 0, "too_close_to_tell": 1}}, "PBE0-D3(BJ) against ωB97M-V": {"on_each_member's_sign": {"agree": 4, "disagree": 0}, "on_each_pair's_order": {"agree": 5, "disagree": 0, "too_close_to_tell": 1}, "mean_difference": -0.143, "mean_absolute_difference_as_percent_of_the_mean_size": 1.5, "mean_absolute_difference_in_changes_between_members_as_percent_of_their_mean_size": 10.1}, "r²SCAN-D4 against ωB97M-V": {"on_each_member's_sign": {"agree": 4, "disagree": 0}, "on_each_pair's_order": {"agree": 5, "disagree": 0, "too_close_to_tell": 1}, "mean_difference": -0.323, "mean_absolute_difference_as_percent_of_the_mean_size": 3.4, "mean_absolute_difference_in_changes_between_members_as_percent_of_their_mean_size": 29.1}, "B2GP-PLYP-D3(BJ) against ωB97M-V": {"on_each_member's_sign": {"agree": 4, "disagree": 0}, "on_each_pair's_order": {"agree": 5, "disagree": 0, "too_close_to_tell": 1}, "mean_difference": -0.232, "mean_absolute_difference_as_percent_of_the_mean_size": 2.8, "mean_absolute_difference_in_changes_between_members_as_percent_of_their_mean_size": 32.7}, "CCSD(T) against ωB97M-V": {"on_each_member's_sign": {"agree": 4, "disagree": 0}, "on_each_pair's_order": {"agree": 5, "disagree": 0, "too_close_to_tell": 1}, "mean_difference": -0.11, "mean_absolute_difference_as_percent_of_the_mean_size": 1.6, "mean_absolute_difference_in_changes_between_members_as_percent_of_their_mean_size": 19.0}}}, {"quantity": "the adiabatic electron affinity, in eV", "methods_and_checks": ["Single points in PySCF, in a triple-zeta basis with diffuse functions (quadruple zeta for CCSD(T)), on ωB97X-D3(BJ) structures, with a shared spin–orbit shift and, unless the value is vertical, zero-point energy. A member may never have been made. Each ion has the lowest form that any start reached. Other isomers weren't searched for, and may lie lower. The check that follows covers only the members that are marked as within it. On 36 measured adiabatic electron affinities of transition metals' compounds (mostly oxides and carbonyls, with only two halides), ωB97M-V is off by a mean of 0.20 eV (9.8%), which passes the limit of 12% that was set beforehand, as do its trends."], "members": [{"member": "MoCl3", "ωB97M-V": 2.52, "PBE0-D3(BJ)": 2.4, "r²SCAN-D4": 2.31, "B2GP-PLYP-D3(BJ)": 2.39, "CCSD(T)": 2.48}, {"member": "MoFCl3", "ωB97M-V": 2.77, "PBE0-D3(BJ)": 2.55, "r²SCAN-D4": 2.4, "B2GP-PLYP-D3(BJ)": 2.55, "CCSD(T)": 2.7}, {"member": "MoF2Cl3", "ωB97M-V": 4.13, "PBE0-D3(BJ)": 3.87, "r²SCAN-D4": 3.61, "B2GP-PLYP-D3(BJ)": 3.84, "CCSD(T)": 4.01}, {"member": "MoF3Cl3", "note": "CCSD(T) is unsure, since its triples move it by 0.65 eV for this value.", "ωB97M-V": 5.03, "PBE0-D3(BJ)": 4.65, "r²SCAN-D4": 4.28, "B2GP-PLYP-D3(BJ)": 4.49, "CCSD(T)": 4.77}], "agreement": {"margin": 0.05, "all methods": {"on_each_member's_sign": {"agree": 4, "disagree": 0}, "on_each_pair's_order": {"agree": 6, "disagree": 0}}, "PBE0-D3(BJ) against ωB97M-V": {"on_each_member's_sign": {"agree": 4, "disagree": 0}, "on_each_pair's_order": {"agree": 6, "disagree": 0}, "mean_difference": -0.245, "mean_absolute_difference_as_percent_of_the_mean_size": 6.8, "mean_absolute_difference_in_changes_between_members_as_percent_of_their_mean_size": 9.2}, "r²SCAN-D4 against ωB97M-V": {"on_each_member's_sign": {"agree": 4, "disagree": 0}, "on_each_pair's_order": {"agree": 6, "disagree": 0}, "mean_difference": -0.463, "mean_absolute_difference_as_percent_of_the_mean_size": 12.8, "mean_absolute_difference_in_changes_between_members_as_percent_of_their_mean_size": 19.9}, "B2GP-PLYP-D3(BJ) against ωB97M-V": {"on_each_member's_sign": {"agree": 4, "disagree": 0}, "on_each_pair's_order": {"agree": 6, "disagree": 0}, "mean_difference": -0.295, "mean_absolute_difference_as_percent_of_the_mean_size": 8.2, "mean_absolute_difference_in_changes_between_members_as_percent_of_their_mean_size": 14.6}, "CCSD(T) against ωB97M-V": {"on_each_member's_sign": {"agree": 4, "disagree": 0}, "on_each_pair's_order": {"agree": 6, "disagree": 0}, "mean_difference": -0.123, "mean_absolute_difference_as_percent_of_the_mean_size": 3.4, "mean_absolute_difference_in_changes_between_members_as_percent_of_their_mean_size": 8.0}}}, {"quantity": "the peak of the total cross section for ionisation by electrons, in Å²", "methods_and_checks": ["The binary-encounter-Bethe (BEB) model, on PySCF's Hartree–Fock orbitals with its threshold moved to DFT's ionisation energy, or on G₀W₀'s levels from ωB97X-D3(BJ). Both have core potentials beyond Ne. On 1 measured peak cross section of a transition metal's compound, BEB on Hartree–Fock's levels is off by 0.30 Å² (2.0%), but that is too few to judge."], "members": [{"member": "MoCl3", "BEB on Hartree–Fock's levels": 13.3, "BEB on G₀W₀'s levels": 15.2}, {"member": "MoFCl3", "BEB on Hartree–Fock's levels": 13.5, "BEB on G₀W₀'s levels": 15.7}, {"member": "MoF2Cl3", "BEB on Hartree–Fock's levels": 13.8, "BEB on G₀W₀'s levels": 16.5}, {"member": "MoF3Cl3", "BEB on Hartree–Fock's levels": 14.1, "BEB on G₀W₀'s levels": 17.3}], "agreement": {"BEB on G₀W₀'s levels against BEB on Hartree–Fock's levels": {"on_each_member's_sign": {"agree": 4, "disagree": 0}, "on_each_pair's_order": {"agree": 6, "disagree": 0}, "mean_difference": 2.5, "mean_absolute_difference_as_percent_of_the_mean_size": 18.3, "mean_absolute_difference_in_changes_between_members_as_percent_of_their_mean_size": 163.0}}}, {"quantity": "the mean static electronic polarisability, in Å³", "methods_and_checks": ["ωB97M-V without its VV10 term, in PySCF, with all electrons in x2c-TZVPPall and diffuse functions. The polarisability is the electronic part alone, from the dipole in small static fields. The check that follows covers only the members that are marked as within it. On 16 measured polarisabilities (of hydrides, halides, three metallocenes and OsO4), ωB97M-V is off by a mean of 0.31 Å³ (3.6%), which passes the limit of 6% that was set beforehand, as do its trends."], "members": [{"member": "MoCl3", "ωB97M-V": 12.4}, {"member": "MoFCl3", "ωB97M-V": 12.7}, {"member": "MoF2Cl3", "ωB97M-V": 13.6}, {"member": "MoF3Cl3", "ωB97M-V": 14.9}]}]}